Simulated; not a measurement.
{"formula": "MgFe2O4", "space_group": "Imma", "property": "the elastic constants, and the bulk, shear and Young's moduli", "method": {"name": "small strains, starting from the crystal as relaxed in r²SCAN+U (U = 2.5 eV on Fe)", "program": "our DFT code", "run_in": "r²SCAN+U", "as_run": ["Our DFT code strained the relaxed crystal, in r²SCAN+U."], "by_quantity": ["elastic constant C₁₁, elastic constant C₁₂, elastic constant C₁₃, elastic constant C₃₃, elastic constant C₄₄, elastic constant C₆₆: r²SCAN+U; in the model cell's axes, which needn't be the real crystal's"], "in_general": "The cell is strained slightly along each independent direction, its atoms are relaxed, and the elastic constants are read from the stresses, in the ground state's own method and magnetic order. The moduli are Hill's means for a dense polycrystal at 0 K. They say how a perfect crystal gives at first, and nothing of when it yields or breaks. Our DFT code, VASP or ABINIT gives the forces and stresses, and our own scripts fit the constants to them. Outside our DFT code they also relax the atoms, and they correct VASP's stress for its cutoff.", "caveats": ["The real crystal is a cubic spinel that is mostly inverse, with Mg and Fe mixed on the octahedral sites. This is an ordered model of the wholly inverse one, in Imma, whose a and b axes lie at 45° to the cube's."]}, "notes": ["Our DFT code strained the relaxed crystal, in r²SCAN+U."], "structure": {"cell": {"a": 5.928, "b": 5.93, "c": 8.367}, "sites": [["Mg", "4a", 0, 0, 0], ["Fe", "4c", 0.25, 0.25, 0.25], ["Fe", "4e", 0, 0.25, 0.6194], ["O", "8h", 0, 0.0133, 0.2483], ["O", "8i", 0.2406, 0.25, 0.0117]], "relaxed_in": "r²SCAN+U (U = 2.5 eV on Fe)", "starting_structure": "a guess, made by putting its elements into the structure of NiFe2O4 from the Materials Project"}, "values": {"bulk_modulus_in_GPa": 184, "shear_modulus_in_GPa": 83, "Young's_modulus_in_GPa": 217}, "notes_on_the_results": {"notes": ["Elastic constants in GPa (atoms relaxed under strains of about 1%, x along a and y in the plane of a and b): C₁₁ = 309, C₁₂ = 105, C₁₃ = 138, C₂₂ = 300, C₂₃ = 146, C₃₃ = 269, C₄₄ = 99.6, C₅₅ = 102, C₆₆ = 62.7.", "A polycrystal, by Hill's mean: bulk modulus 184 GPa, shear modulus 83.3 GPa, Young's modulus 217 GPa, Poisson's ratio 0.30."]}, "run_times": {"this_calculation": ["Our DFT code, r²SCAN+U relaxation in a fixed cell for the elastic constants, 7 runs (14 atoms, 5×5×5 k-mesh, spin-polarised): from 13 s (3 steps) to 55 s (4 steps) on 16 vCPUs (Intel Xeon), summing to 3.0 min."]}}